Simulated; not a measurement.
{"formula": "Hf5CuPb3", "space_group": "P6_3/mcm", "property": "electric field gradients and quadrupole couplings", "method": {"name": "r²SCAN", "program": "dft", "known_error": "In our tests on 74 crystals, 83 quadrupole couplings of various elements lay typically 10% from the measured ones, and within 25% four times in five, though small ones can be far off."}, "notes": ["The gradients are for atoms at rest. Vzz is the tensor's principal value of largest size. A coupling is the size of eQVzz/h, for the isotope's tabulated quadrupole moment Q (Stone, IAEA, INDC(NDS)-0833, 2021). A site's number counts its element's sites in the structure's order.", "Spin–orbit coupling is left out, which can move the gradients at and beside Hf and Pb. In our tests it moved some heavy elements' by next to nothing, and Bi's in Bi₂Se₃ by over half.", "We haven't compared a gradient at Pb with measurement, so the known error doesn't cover it."], "caution": "Some of these results are doubtful; see the notes after them.", "structure": {"cell": {"a": 8.662, "c": 5.854}, "sites": [["Hf", "4d", "1/3", "2/3", 0], ["Hf", "6g", 0.2554, 0, 0.25], ["Cu", "2b", 0, 0, 0], ["Pb", "6g", 0.6114, 0, 0.25]], "relaxed_in": "r²SCAN", "starting_structure": "a calculated one from the Materials Project"}, "values": {"sites": {"Hf1": {"Vzz_1e21_V_per_m2": -7.81, "asymmetry": 0.0, "isotope": "177Hf", "quadrupole_coupling_size_MHz": 636, "highest_NQR_line_MHz": 136}, "Hf2": {"Vzz_1e21_V_per_m2": -5.08, "asymmetry": 0.63, "isotope": "177Hf", "quadrupole_coupling_size_MHz": 414, "highest_NQR_line_MHz": 84.9}, "Cu": {"Vzz_1e21_V_per_m2": 1.59, "asymmetry": 0.0, "Vzz_axis": "along c (towards a neighbouring Cu)", "isotope": "63Cu", "quadrupole_coupling_size_MHz": 8.47, "highest_NQR_line_MHz": 4.23}, "Pb": {"Vzz_1e21_V_per_m2": 16.1, "asymmetry": 0.82}}}, "ground_state": {"method": "r²SCAN", "program": "dft", "energy_above_hull_meV_per_atom": 0, "magnetic_order": "none"}, "notes_on_the_results": {"notes": ["At Cu, a coarser mesh of k-points changes the gradient by 19%.", "By Löwdin's projections, Cu's d orbitals hold 9.61 electrons, and dxy + dx²−y² − (dxz + dyz)/2 − dz² is +0.01, with z along the axis of Vzz. These counts move charge from anions to cations, so they compare only between sites with like neighbours, and to about 0.03 electron. A positive imbalance makes Vzz more positive, but uneven p orbitals, which aren't counted, often outweigh it.", "At Hf1, Hf2 and Pb, a coarser mesh of k-points may change the gradient by up to a quarter, or by 0.04 × 10²¹ V/m² where it is small.", "Where the asymmetry is near 1, Vzz's sign and axis say little."]}, "run_times": {"this_property": ["r²SCAN single point with electric field gradients, 2 runs (18 atoms): 20 s (324 k-points) and 29 s (704 k-points) on 16 vCPUs (AMD EPYC).", "r²SCAN single point (18 atoms, 324 k-points): 30 s on 16 vCPUs (AMD EPYC).", "Together these used 21 vCPU-minutes."]}}